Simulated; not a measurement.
{"formula": "Cs4K2SbAs", "space_group": "P-6m2", "property": "band gap", "method": {"name": "HSE06, without phonons or spin–orbit coupling, but for the values that name the coupling", "program": "dft", "known_error": "In our tests on 27 semiconductors to which it gave under 1 eV, HSE06 missed the measured gap by 0.2 eV on average."}, "notes": ["The change that spin–orbit coupling makes to the gap is from HSE06 made self-consistent with it."], "structure": {"cell": {"a": 6.042, "c": 11.67}, "sites": [["Cs", "2g", 0, 0, 0.3389], ["Cs", "2h", "1/3", "2/3", 0.1714], ["K", "1e", "2/3", "1/3", 0], ["K", "1f", "2/3", "1/3", 0.5], ["Sb", "1a", 0, 0, 0], ["As", "1d", "1/3", "2/3", 0.5]], "relaxed_in": "r²SCAN+rVV10", "starting_structure": "a calculated one from the Open Quantum Materials Database"}, "values": {"band_gap_eV": 0.72, "gap_type": "indirect", "valence_top_at": "M", "conduction_bottom_at": "Γ", "least_direct_gap_eV": 0.9, "least_direct_gap_at": "Γ", "band_gap_with_spin_orbit_eV": 0.69, "least_direct_gap_with_spin_orbit_eV": 0.76}, "ground_state": {"method": "r²SCAN+rVV10", "program": "dft", "energy_above_hull_meV_per_atom": 13, "band_gap_eV": 0.45, "band_gap_with_spin_orbit_eV": 0.43, "magnetic_order": "none"}, "run_times": {"this_property": ["HSE06 single point with band energies, 2 runs (8 atoms): 21 s (18 k-points, bands at 1 k-point) and 28 s (75 k-points, bands at 5 k-points) on 16 vCPUs (Intel Xeon).", "HSE06+SOC single point with band energies (8 atoms, 18 k-points, bands at 1 k-point): 78 s on 16 vCPUs (Intel Xeon).", "Together these used 34 vCPU-minutes."]}}